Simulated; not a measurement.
{"formula": "VCrC", "space_group": "P2_12_12", "property": "plasma frequency and Fermi velocity", "method": {"name": "r²SCAN", "program": "The DFT code and BoltzTraP2 26.3.1", "known_error": "In our tests on 28 metals, its plasma frequencies missed the measured ones by 13% in the median and were mostly too high, most of all in the magnets Fe and FeSn, at 1.7 and 2.6 times the measured."}, "notes": ["BoltzTraP2 interpolated the bands from 632 irreducible k-points. The sums over the Fermi surface are at 300 K, without spin–orbit coupling. The plasma frequency is Drude's, unscreened. All electrons are taken to have one mean free path λ, which isn't calculated. Correlations that make electrons heavier are left out.", "These are the figures of the magnetic order that is given, and can change much with that order.", "The remaining notes are on the crystal's structure and ground state.", "r²SCAN puts the magnetic metals Cr, Fe and Co too low in energy beside many of their compounds, so one that has been made can seem unstable, most of all where that element is among its competing phases."], "caution": "The crystal's structure or ground state is in some doubt; see the notes after the results.", "structure": {"cell": {"a": 4.405, "b": 4.938, "c": 5.65}, "sites": [["V", "4c", 0.2324, 0.1768, 0.1405], ["Cr", "4c", 0.2437, 0.6739, 0.3669], ["C", "2a", 0, 0, 0.8712], ["C", "2b", 0, 0.5, 0.6179]], "relaxed_in": "r²SCAN", "starting_structure": "a calculated one from the Materials Project"}, "values": {"plasma_frequency_eV": 2.14, "rms_fermi_velocity_1e5_m_per_s": 1.75, "resistivity_times_mean_free_path_1e-16_ohm_m2": 20.0, "lowest_plasma_frequency_eV": 1.71, "highest_plasma_frequency_eV": 2.45, "resistivity_times_mean_free_path_along_best_axis_1e-16_ohm_m2": 16.1, "resistivity_times_mean_free_path_along_worst_axis_1e-16_ohm_m2": 29.6}, "ground_state": {"method": "r²SCAN", "program": "dft", "energy_above_hull_meV_per_atom": 128, "magnetic_order": "antiferromagnetic", "kind_of_order_is_decided_in_this_method": false}, "notes_on_the_results": {"notes": ["The plasma frequency is 2.45 eV along a, 2.20 along b and 1.71 along c, with a root mean square of 2.14. On their own k-mesh, these sums have 0.58 states per eV and atom at the Fermi level.", "The resistivity times λ is 16.1 × 10⁻¹⁶ Ω m² along a, 18.4 along b and 29.6 along c, with a harmonic mean of 20.0.", "The remaining notes are on the crystal's structure and ground state.", "The magnetic order is undecided, since the lowest states are too close to rank with confidence. DFT often gives a metal weak moments that the real one lacks, so this one's may not be real."]}, "run_times": {"this_property": ["r²SCAN single point with band energies, 6 runs (24 atoms, 432 k-points, spin-polarised): from 96 s (bands at 88 k-points) to 3.4 min (bands at 320 k-points) on 16 vCPUs (AMD EPYC), summing to 16 min.", "BoltzTraP2, band interpolation and Boltzmann transport, 3 runs (24 atoms, 26 bands): from 7 s (88 irreducible k-points) to 11 s (632 irreducible k-points) on 4 vCPUs (AMD EPYC), summing to 27 s.", "Together these used 4.3 vCPU-hours."]}}